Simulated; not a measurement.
{"formula": "Rb2Pb4O7", "space_group": "P-1", "property": "relaxed structure and formation energy", "method": {"name": "r²SCAN", "program": "dft", "known_error": "On oxides and halides in our tests, it missed measured formation enthalpies by 0.07 eV per atom and volumes by 1% on average. Its competing phases and elements may have used any of our builds. Put on one zero, their energies agreed within 0.13 meV per atom in nine of ten, but about one magnetic run in fifty ended in another state."}, "notes": ["A learned potential took the relaxation's first steps, and DFT finished it. No distortion of lower symmetry was looked for, except any that an order of spins or orbitals brings, so the crystal may be unstable against one.", "The values with spin–orbit coupling rest on a further run, with no atom moved. All the others leave it out. In our tests on four compounds of Pb, formation energies lay 0.12 eV per atom below measured enthalpies on average without the coupling, and 0.03 below with it.", "The hull is built from a list of measured and predicted phases of these elements, in the same method. Most of those were relaxed by a learned potential and then loosely by DFT, which in a few left the potential's cell as it was.", "Without spin–orbit coupling, which lowers free atoms of Tl, Pb, Bi and Po, the cohesive energy is too high.", "A label such as Rb1 counts that element's sites, in the structure's order.", "The formation energy is relative to bcc Rb, fcc Pb and O₂ molecules.", "Our list of phases has no other structure of this formula, so none was compared.", "The gap in r²SCAN is typically 20 to 30% too narrow, by our tests."], "structure": {"cell": {"a": 6.685, "b": 7.393, "c": 10.446, "alpha": 101.59, "beta": 99.19, "gamma": 90.01}, "sites": [["Rb", "2i", 0.0764, 0.3309, 0.3148], ["Rb", "2i", 0.4185, 0.6685, 0.685], ["Pb", "2i", 0.0924, 0.8512, 0.3755], ["Pb", "2i", 0.2423, 0.1079, 0.9678], ["Pb", "2i", 0.2659, 0.6622, 0.0635], ["Pb", "2i", 0.4043, 0.1494, 0.6237], ["O", "2i", 0.0463, 0.8464, 0.1668], ["O", "2i", 0.1497, 0.9376, 0.5965], ["O", "2i", 0.1542, 0.3365, 0.6197], ["O", "2i", 0.2277, 0.8115, 0.9043], ["O", "2i", 0.3412, 0.6614, 0.3666], ["O", "2i", 0.3517, 0.0626, 0.4043], ["O", "2i", 0.4621, 0.1556, 0.8328]], "relaxed_in": "r²SCAN", "before_relaxation": {"source": "a calculated one from the Materials Project", "space_group": "P-1", "cell": {"a": 6.694, "b": 7.385, "c": 10.472, "alpha": 101.82, "beta": 99.19, "gamma": 90.02}, "sites": [["Rb", "2i", 0.0761, 0.3292, 0.3141], ["Rb", "2i", 0.4191, 0.6699, 0.6856], ["Pb", "2i", 0.092, 0.8503, 0.3751], ["Pb", "2i", 0.2429, 0.1079, 0.9682], ["Pb", "2i", 0.2655, 0.6606, 0.0635], ["Pb", "2i", 0.4043, 0.1502, 0.6241], ["O", "2i", 0.0459, 0.8466, 0.1666], ["O", "2i", 0.1497, 0.9374, 0.5963], ["O", "2i", 0.1545, 0.3383, 0.6205], ["O", "2i", 0.2288, 0.8103, 0.9046], ["O", "2i", 0.3404, 0.6594, 0.3644], ["O", "2i", 0.3518, 0.0626, 0.4044], ["O", "2i", 0.4622, 0.1558, 0.8329]]}}, "values": {"formation_energy_eV_per_atom": -1.27, "energy_above_hull_meV_per_atom": 0, "cohesive_energy_eV_per_atom": 3.78, "band_gap_eV": 1.36, "gap_is_direct": false, "least_direct_gap_eV": 1.46, "density_g_per_cm3": 7.4, "volume_Å3_per_atom": 19.19, "magnetic_order": "none", "formation_energy_with_spin_orbit_eV_per_atom": -1.199, "band_gap_with_spin_orbit_eV": 1.38, "least_direct_gap_with_spin_orbit_eV": 1.48, "dimensions_of_bonding": 3, "is_polar": false, "nearest_neighbours_Å": {"Pb–O": 2.15, "Rb–O": 2.82}, "neighbours": {"Rb1 and Rb2": "6 O at 2.82 to 3.27 Å [1 more O at 3.60 to 3.61 Å]", "Pb1 and Pb4": "6 O at 2.15 to 2.28 Å [PbO₆ octahedron, angles 79 to 101°]", "Pb2 and Pb3": "3 O at 2.16 to 2.27 Å [PbO₃ trigonal pyramid]", "O1 and O7": "3 Pb at 2.15 to 2.27 Å", "O2 and O6": "3 Pb at 2.22 to 2.28 Å and 2 Rb at 2.87 to 2.90 Å", "O3 and O5": "2 Pb at 2.17 to 2.18 Å (100 to 101° apart) and 3 Rb at 2.92 to 3.27 Å", "O4": "2 Pb at 2.16 Å (115° apart) and 2 Rb at 2.82 and 2.83 Å"}, "shortest_distances_of_other_pairs_Å": {"Rb–Rb": 3.31, "Pb–Pb": 3.32, "Rb–Pb": 3.72}, "lowest_mixture_of_other_formulas": [{"formula": "Rb2Pb3O7", "space_group": "Pnma", "share_of_atoms": 0.462, "formation_energy_eV_per_atom": -1.226, "structure_is_by_analogy": true}, {"formula": "RbPbO2", "space_group": "P-1", "share_of_atoms": 0.308, "formation_energy_eV_per_atom": -1.331, "structure_is_by_analogy": true}, {"formula": "PbO", "space_group": "P4/nmm", "share_of_atoms": 0.231, "formation_energy_eV_per_atom": -1.248, "structure_is_from": "the Materials Project"}], "energy_above_that_mixture_meV_per_atom": -7}, "notes_on_the_results": {"notes": ["Through their 6 O, Pb1 and Pb4 each share edges with 4 Pb, and corners with 2 Pb (Pb–O–Pb 112 to 129°). Through their 3 O, Pb2 and Pb3 each share corners with 5 Pb (Pb–O–Pb 112 to 129°). That count leaves out Rb.", "The relaxed crystal is itself among the listed phases, one from the Materials Project, and the Materials Project or the COD lists a sample in its space group.", "No moments survive from a start with parallel spins.", "The band gap is indirect, from Γ to the zone-boundary point k = (0, 0, 0.5). The least direct gap lies at a point near k = (0, 0.03, −0.32). Here k is in the reciprocal axes of the conventional cell."]}, "run_times": {"relaxation_and_ground_state": ["The learned potential PET-MAD, first guess at the structure, which DFT may not use (26 atoms): 15 s on 4 vCPUs (AMD EPYC).", "r²SCAN single point, 2 runs (26 atoms): 15 s (24 k-points, spin-polarised) and 22 s (90 k-points) on 16 vCPUs (AMD EPYC).", "r²SCAN single point (26 atoms, 18 k-points): 29 s on 4 vCPUs (AMD EPYC).", "r²SCAN relaxation (26 atoms, 24 k-points, 7 steps): 15 s on 16 vCPUs (AMD EPYC).", "r²SCAN single point with band energies, 3 runs (26 atoms, 24 k-points): from 12 s (bands at 14 k-points) to 24 s (bands at 107 k-points) on 16 vCPUs (AMD EPYC), summing to 49 s.", "r²SCAN+SOC single point with band energies (26 atoms, 18 k-points, bands at 15 k-points): 29 s on 16 vCPUs (AMD EPYC).", "Together these used 38 vCPU-minutes."]}}